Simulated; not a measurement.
{"formula": "Ag8GeS6", "space_group": "Pna2_1", "property": "band gap", "method": {"name": "HSE06, without phonons or spin–orbit coupling, but for the values that name the coupling", "program": "dft", "known_error": "In our tests on 80 compounds of Cu or Ag, HSE06 missed the measured gap by 0.35 eV on average, and was usually too narrow."}, "structure": {"cell": {"a": 15.187, "b": 7.489, "c": 10.618}, "sites": [["Ag", "4a", 0.0137, 0.0175, 0], ["Ag", "4a", 0.059, 0.2337, 0.2236], ["Ag", "4a", 0.0683, 0.5725, 0.9048], ["Ag", "4a", 0.0911, 0.6064, 0.5825], ["Ag", "4a", 0.1324, 0.2698, 0.7582], ["Ag", "4a", 0.2234, 0.0057, 0.9714], ["Ag", "4a", 0.2305, 0.8765, 0.5755], ["Ag", "4a", 0.2407, 0.6353, 0.7945], ["Ge", "4a", 0.1234, 0.7317, 0.2372], ["S", "4a", 0.004, 0.7274, 0.1164], ["S", "4a", 0.1139, 0.8259, 0.7549], ["S", "4a", 0.1204, 0.2709, -0.0056], ["S", "4a", 0.1217, 0.4942, 0.3631], ["S", "4a", 0.1276, 0.9727, 0.3612], ["S", "4a", 0.2402, 0.7286, 0.1125]], "relaxed_in": "r²SCAN", "starting_structure": "a measured one from the Crystallography Open Database"}, "values": {"band_gap_eV": 1.54, "gap_type": "direct", "valence_top_at": "Γ", "conduction_bottom_at": "Γ", "least_direct_gap_eV": 1.54, "band_gap_with_spin_orbit_eV": 1.52}, "measured": ["Measured: band gap 1.39 eV (single crystal, photocurrent quantum yield spectra).", "Measured: band gap 1.4 eV (single crystal)."], "ground_state": {"method": "r²SCAN", "program": "dft", "energy_above_hull_meV_per_atom": 0, "band_gap_eV": 0.95, "magnetic_order": "none"}, "notes_on_the_results": {"notes": ["The gap with spin–orbit coupling is HSE06's, less the 0.02 eV that the coupling takes from the gap in r²SCAN on this structure."]}, "run_times": {"this_property": ["HSE06 single point (60 atoms, 4 k-points): 45 s on 32 vCPUs (AMD EPYC).", "r²SCAN+SOC single point with band energies (60 atoms, 12 k-points, with a search for the band edges over many further k-points): 21 min on 16 vCPUs (AMD EPYC).", "Together these used 5.9 vCPU-hours.", "Of these, the runs added for a study of the band edges with spin–orbit coupling (methods run: r²SCAN+SOC) used 5.5 vCPU-hours.", "A calculation may also rest on runs that weren't added for it."]}}